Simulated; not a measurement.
{"formula": "Ba3Sr3Bi2N2", "space_group": "P6_3/mmc", "property": "effective masses", "method": {"name": "r²SCAN+rVV10 without spin–orbit coupling or phonons, as the bare bands' conductivity masses, averaged over each edge's carriers at 300 K", "program": "The DFT code and BoltzTraP2 26.3.1", "known_error": "Without spin–orbit coupling, masses in compounds of Tl, Pb, Bi, Po or At can be far off, and in our tests on two lead chalcogenides were about four times the measured ones or more."}, "notes": ["A carrier's mass is the harmonic mean over directions.", "The distance to the next band is the least at one k-point, among the states within 0.1 eV of the edge.", "Spin–orbit coupling on its heavy atoms can change the masses markedly.", "The remaining notes are on the crystal's structure and ground state.", "The ground state's two gaps alone don't show whether spin–orbit coupling has inverted the bands.", "Without spin–orbit coupling, the gap in r²SCAN+rVV10 of a compound of Pb, Bi or Po can be far wider than the real one, as it is in PbTe and Bi₂Te₃.", "With spin–orbit coupling a gap in r²SCAN+rVV10 is usually too narrow, unless the bands are inverted, so it needn't be nearer the real one than the gap without."], "structure": {"cell": {"a": 7.496, "c": 12.632}, "sites": [["Ba", "6h", 0.8261, 0.6522, 0.25], ["Sr", "6g", 0.5, 0, 0], ["Bi", "2a", 0, 0, 0], ["Bi", "2c", "1/3", "2/3", 0.25], ["N", "4f", "1/3", "2/3", 0.6143]], "relaxed_in": "r²SCAN+rVV10", "starting_structure": "a calculated one from the Materials Project"}, "values": {"electron_mass_mₑ": 0.52, "electron_masses_by_direction_mₑ": {"in the ab plane": 0.6, "along c": 0.41}, "electron_density_of_states_mass_mₑ": 0.78, "effective_density_of_conduction_states_at_300_K_per_cm3": 1.7e+19, "conduction_bottom_at": "Γ", "distance_to_the_next_conduction_band_eV": 0.0, "hole_mass_mₑ": 0.34, "hole_masses_by_direction_mₑ": {"in the ab plane": 0.52, "along c": 0.2}, "hole_density_of_states_mass_mₑ": 0.33, "effective_density_of_valence_states_at_300_K_per_cm3": 4.8e+18, "valence_top_at": "Γ", "distance_to_the_next_valence_band_eV": 0.1}, "ground_state": {"method": "r²SCAN+rVV10", "program": "dft", "energy_above_hull_meV_per_atom": 11, "magnetic_order": "none"}, "notes_on_the_results": {"notes": ["Two bands meet at the conduction bottom."]}, "run_times": {"this_property": ["r²SCAN+rVV10 single point with band energies, 6 runs (20 atoms, 75 k-points): from 14 s (bands at 18 k-points) to 43 s (bands at 320 k-points) on 16 vCPUs (AMD EPYC), summing to 2.6 min.", "BoltzTraP2, band interpolation and Boltzmann transport (20 atoms, 8 bands, 138 irreducible k-points): 7 s on 4 vCPUs (Intel Xeon).", "Together these used 43 vCPU-minutes."]}}